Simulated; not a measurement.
{"property": "core-level binding energies and their shifts (XPS)", "surface": "TiN(111), with a full layer of O in the places of the next N, and H on one O in three", "species": "O3 (ozone), adsorbed whole. 3 of its O are each bonded to 1 Ti of the surface. It accepts 1 hydrogen bond. Within the slab 3 Ti–N bonds opened.", "structure_from": "r²SCAN+rVV10 in our DFT code relaxed it, after a search with a learned potential. It's the lowest structure found in which the adsorbate stays whole, but the search also met a lower product of a reaction. In that functional it lies at -3.77 eV from the clean slab and the free adsorbate.", "series": ["Core levels after adsorption of oxidants on TiN(111), with a full layer of O in the places of the next N, and H on one O in three, changing the oxidant", "Core levels after adsorption of O3 on the metals, nitrides and oxides that meet in selective deposition, changing the surface", "Core levels after adsorption of O3 on TiN(111), changing how the surface is ended"], "slab": "The slab was cut from the bulk crystal, with 7 atomic layers, of which 4 are Ti. The lowest 3 are held at the bulk's places. A held layer of O covers its back. Here its cell has 48 Ti, 36 N, 27 O and 4 H in all, on 0.93 nm², which makes 1.08 of the added species per nm². The full, ordered layer is an idealised ending.", "definition": "A binding energy is the energy that takes one electron out of that atom's core shell, with the other electrons relaxed and the nuclei held, as in the main line of an X-ray photoelectron spectrum (XPS). It counts from the Fermi level. For a shift from a gas, the clean face's work function is added. A shift is this line less the other, so that a positive one is a higher binding energy. Its initial-state part is the change in the depth of the shell's Kohn–Sham level without a hole, and its final-state part is the rest, which is negative where the hole is better screened. Satellites, multiplets and vibrations are left out.", "method": "Plane-wave PAW DFT in VASP 6.6.1, in r²SCAN, RPBE and PBEsol, all on that one structure, with a cutoff of 450 eV, real-space projectors, Gaussian smearing of 0.15 eV, a shifted 3×3 mesh, and the Coulomb kernel cut off across the vacuum. The PAW files are Ti_sv, N_GW, O and H. Each energy is the difference of two self-consistent total energies, with and without the hole (ΔSCF). The hole is spherical and has no spin, and the rest of the core is frozen. The runs have no spin. The electron goes to the Fermi level. Our own classical correction, for a charge and its mirror image with the calculated dipole, takes out the repulsion of the hole's periodic images. Charges are Bader's, from critic2, and count the hole's own. They're only a rough guide to a shift, since a hole makes its atom's basin swell, and the border between two atoms of one element moves easily. So a species' gain of Bader electrons overstates what the hole draws from the slab, most of all where its atom is bonded to the surface. A bond here is a distance within about 0.4 Å of the sum of two covalent radii.", "scale": "The calculation gives only differences, so each functional is made to match one measured line of each element, which no shift depends on: O 1s at 539.9 eV in H2O gas (as given by Ozaki et al., 2016); Ti 2p3/2 at 453.8 eV from the Fermi level in titanium (as given by the X-Ray Data Booklet); N 1s at 405.52 eV in NH3 gas (as given by Jana and Herbert, 2023).", "known_errors": "Our lab check was on faces of metals, clean and with atoms or small molecules. r²SCAN missed 19 measured shifts of the substrate's own top atoms by 0.07 eV on average, or 20% of their mean size (RPBE by 0.06 eV and PBEsol by 0.06 eV), and by 0.1 at most, and had the right sign in 15 of the 15 of 0.2 eV or more. It missed 34 binding energies by 0.20 eV on average, or 0.05% (RPBE by 0.26 eV and PBEsol by 0.27 eV), and by 0.7 at most. In a change of those from one species or surface to another it missed by 0.29 eV, or 23% of the changes' mean size. That met our own marks. It had no case like this one, with such a species on this sort of substrate, so these values' errors may be larger. The scale of Ti is set in a metallic crystal, and carries over to other materials less well. On such scales r²SCAN's binding energies of gases were off from measurements by -0.1 to +0.1 eV for Sn, -1.2 to -0.3 eV for Ti, -1.1 to -0.3 eV for Cr, +0.3 to +0.4 eV for Fe and +0.2 to +0.9 eV for Co (at most 0.3%), and no other element was tested. A distance between such a line and another element's has that error too, and shifts between like compounds should be surer. On the molecules by which we chose the PAW files, r²SCAN's shifts differed on average from those of all-electron PySCF, whose whole core relaxes, by 0.03 eV for O (2%; 8 molecules; 0.05 eV in the final-state part alone), 0.09 eV for Ti (3%; 3 molecules; 0.10 eV in the final-state part alone) and 0.04 eV for N (1%; 8 molecules; 0.02 eV in the final-state part alone). In tests on Al, Cu or Ru, a line moved by 0.02 eV on average and 0.07 at most with the holes twice as far apart, at the same coverage (6 holes, in PBEsol); by 0.01 eV on average and 0.02 at most with a finer k-mesh (6 holes, in PBEsol); by 0.04 eV on average and 0.14 at most with a cutoff of 600 eV and exact projectors (6 holes, in r²SCAN). At the top of a tall species the holes' distance moved one by 0.11 eV. No thicker slab of a metal was tested. No shift of a surface species from a free molecule was checked against measurements, and such a one also has the error of the face's vacuum level. The lines are for this coverage, and include the field of the species in the other cells. In three PBEsol tests outside metals, a quarter of the coverage moved a line by 0.14 to 0.37 eV, or 14 to 27% of the species' change to the vacuum level. A line also depends on its structure: bonds 0.02 Å shorter moved one molecule's Hf 4f by 0.22 eV.", "substrate": {"about": "Its own lines are of a hole in a supercell of 128 atoms of the bulk crystal, at the slab's calculated lattice. The scales' crystals have lattices of their own, so even a pure metal's line can differ a little from the one that sets its scale.", "binding_energy_eV": {"Ti 2p3/2": {"r²SCAN": 454.73, "RPBE": 454.75, "PBEsol": 454.76}, "N 1s": {"r²SCAN": 397.22, "RPBE": 397.22, "PBEsol": 397.43}}, "clean_face's_work_function_eV": {"r²SCAN": 3.48, "RPBE": 3.35, "PBEsol": 3.56}, "work_function_with_the_species_in_r²SCAN_eV": 4.54}, "lines": [{"line": "O 1s", "atom": "O1", "which_is": "O in O3, bonded to O, and to Ti of the surface", "atoms_like_it_with_itself": 2, "bond_lengths_ang": {"O": [1.47], "surface Ti": [1.91]}, "hydrogen_bonds": ["accepted from O, 2.25 Å from the H"], "height_over_the_clean_face's_outermost_heavy_atom_ang": 2.3, "binding_energy_eV": {"r²SCAN": 531.36, "RPBE": 531.23, "PBEsol": 531.37}, "shifts": [{"from": "free O3's O bonded to O", "eV": {"r²SCAN": -6.91, "RPBE": -7.0, "PBEsol": -6.85}, "initial-state_part_in_r²SCAN_eV": -2.42, "final-state_part_in_r²SCAN_eV": -4.49}], "in_r²SCAN": {"bader_charge_without_and_with_the_hole_e": [-0.51, -0.42], "species'_gain_of_bader_electrons_with_the_hole": 0.88, "correction_for_the_hole's_images_already_included_eV": -0.01}}, {"line": "O 1s", "atom": "O2", "which_is": "O in O3, bonded to 2 O, and to Ti of the surface", "atoms_like_it_with_itself": 1, "bond_lengths_ang": {"O": [1.44, 1.47], "surface Ti": [1.99]}, "height_over_the_clean_face's_outermost_heavy_atom_ang": 2.7, "binding_energy_eV": {"r²SCAN": 534.06, "RPBE": 533.95, "PBEsol": 534.1}, "shifts": [{"from": "free O3's O bonded to 2 O", "eV": {"r²SCAN": -9.75, "RPBE": -9.73, "PBEsol": -9.59}, "initial-state_part_in_r²SCAN_eV": -4.66, "final-state_part_in_r²SCAN_eV": -5.09}], "in_r²SCAN": {"bader_charge_without_and_with_the_hole_e": [-0.12, -0.12], "species'_gain_of_bader_electrons_with_the_hole": 0.93, "correction_for_the_hole's_images_already_included_eV": 0.0}}, {"line": "Ti 2p3/2", "atom": "Ti3", "which_is": "surface Ti bonded to 3 O, and to 3 O of the species", "atoms_like_it_with_itself": 1, "bond_lengths_ang": {"O": [1.84, 1.9, 2.15], "species O": [1.91, 1.91, 1.99]}, "height_over_the_clean_face's_outermost_heavy_atom_ang": 0.9, "binding_energy_eV": {"r²SCAN": 456.18, "RPBE": 456.05, "PBEsol": 456.0}, "shifts": [{"from": "the substrate's own line", "eV": {"r²SCAN": 1.46, "RPBE": 1.29, "PBEsol": 1.24}, "initial-state_part_in_r²SCAN_eV": 1.21, "final-state_part_in_r²SCAN_eV": 0.25}], "in_r²SCAN": {"bader_charge_without_and_with_the_hole_e": [2.2, 1.85], "correction_for_the_hole's_images_already_included_eV": 0.0}}], "agreement_of_the_functionals": {"shifts_whose_sign_they_agree_on": 3, "shifts_whose_sign_they_disagree_on": 0, "their_mean_span": "0.18 eV, or 3% of the shifts' mean size"}, "clean_face's_top_atoms'_binding_energies_in_r²SCAN_eV": ["O bonded to H and 3 Ti, 0.0 Å deep: 532.67", "Ti bonded to 3 O and 3 N, 1.1 Å deep: 455.04", "O bonded to 3 Ti, 0.1 Å deep: 530.14", "Ti bonded to 6 N, 3.6 Å deep: 454.60"], "structure": {"about": "In Å, with z along the outward normal. The atoms with lines are numbered, and the rest of the species and the slab's nearest atoms follow.", "cell_ang": [[10.347, 0.0, 0.0], [-5.174, 8.961, 0.0], [0.0, 0.0, 23.0]], "atoms": ["O1 0.00 0.00 0.00", "O2 0.83 1.11 0.47", "Ti3 1.28 0.45 -1.35", "O 2.19 0.64 0.32", "O 0.66 1.91 -2.27", "O 0.70 -1.09 -2.30", "O 3.28 0.36 -2.12", "H -1.80 0.38 -1.29", "H 3.85 0.40 -1.33", "O -1.91 0.39 -2.25", "Ti -0.99 1.91 -3.43", "Ti -0.97 -1.11 -3.42", "Ti 1.58 3.28 -3.43", "Ti 1.58 -2.46 -3.41"]}, "run_times": ["the ground state of a slab in VASP, in PBEsol and then RPBE and then r²SCAN (115 atoms): 1,753 s on 16 vCPUs (AMD EPYC).", "a core hole of a slab in VASP, in PBEsol and then RPBE and then r²SCAN, 3 runs (115 atoms): 3,084 to 3,827 s each on 16 vCPUs (AMD EPYC)."]}